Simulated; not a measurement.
{"formula": "Hf2CoPdCu2Al2", "space_group": "P-4m2", "property": "electric field gradients and quadrupole couplings", "method": {"name": "r²SCAN", "program": "our DFT code", "known_error": "In our tests on 74 crystals, none a known magnet or with a U, 83 quadrupole couplings lay typically 10% from the measured ones, but small ones can be far off, and in four salts with nearly degenerate d orbitals Fe's Mössbauer splittings were mostly 1.6 to 3 times too large."}, "notes": ["The gradients are for atoms at rest. Vzz is the tensor's principal value of largest size. A coupling is the size of eQVzz/h, for the isotope's tabulated quadrupole moment Q (Stone, IAEA, INDC(NDS)-0833, 2021). A site's number counts its element's sites in the structure's order.", "Spin–orbit coupling is left out, which can move the gradients at and beside Hf. In our tests it moved some heavy elements' by next to nothing, and Bi's in Bi₂Se₃ by over half.", "The gradient at Pd is what is left of large parts that cancel. In our repeats of gradients over 0.3 × 10²¹ V/m² that passed our other checks, our DFT code's and VASP's sizes differed by over a quarter at 3 of 36 sites of Pd and 12 of 55 of Pt.", "The remaining notes are on the crystal's structure and ground state.", "r²SCAN puts the magnetic metals Cr, Fe and Co too low in energy beside many of their compounds, so one that has been made can seem unstable, most of all where that element is among its competing phases.", "r²SCAN can give a metal moments that are too large, or that the real one lacks, and can choose the wrong order."], "caution": "Some of these results are doubtful; see the notes after them.", "structure": {"cell": {"a": 4.369, "c": 6.253}, "sites": [["Hf", "2g", 0, 0.5, 0.2403], ["Co", "1a", 0, 0, 0], ["Pd", "1c", 0.5, 0.5, 0.5], ["Cu", "1b", 0.5, 0.5, 0], ["Cu", "1d", 0, 0, 0.5], ["Al", "2g", 0, 0.5, 0.7574]], "relaxed_in": "r²SCAN", "starting_structure": "a calculated one from the Open Quantum Materials Database"}, "values": {"sites": {"Hf": {"Vzz_1e21_V_per_m2": 1.03, "asymmetry": 0.81, "isotope": "177Hf", "quadrupole_coupling_size_MHz": 83.8, "highest_NQR_line_MHz": 16.7}, "Co": {"Vzz_1e21_V_per_m2": 0.34, "asymmetry": 0.15, "isotope": "59Co", "quadrupole_coupling_size_MHz": 3.44, "highest_NQR_line_MHz": 0.735}, "Pd": {"Vzz_1e21_V_per_m2": -0.91, "asymmetry": 0.88, "isotope": "105Pd", "quadrupole_coupling_size_MHz": 14.5, "highest_NQR_line_MHz": 3.93}, "Cu1": {"Vzz_1e21_V_per_m2": 1.19, "asymmetry": 0.28, "Vzz_axis": "along c", "isotope": "63Cu", "quadrupole_coupling_size_MHz": 6.31, "highest_NQR_line_MHz": 3.2}, "Cu2": {"Vzz_1e21_V_per_m2": -1.06, "asymmetry": 0.02, "Vzz_axis": "along c", "isotope": "63Cu", "quadrupole_coupling_size_MHz": 5.61, "highest_NQR_line_MHz": 2.81}, "Al": {"Vzz_1e21_V_per_m2": -0.31, "asymmetry": 0.3, "isotope": "27Al", "quadrupole_coupling_size_MHz": 1.11, "highest_NQR_line_MHz": 0.327}}}, "ground_state": {"method": "r²SCAN", "program": "our DFT code", "energy_above_hull_meV_per_atom": 32, "magnetic_order": "antiferromagnetic"}, "notes_on_the_results": {"notes": ["By Löwdin's projections, Cu1's d orbitals hold 9.66 electrons, and dxy + dx²−y² − (dxz + dyz)/2 − dz² is −0.01, with z along the axis of Vzz; Cu2's d orbitals hold 9.68 electrons, and dxy + dx²−y² − (dxz + dyz)/2 − dz² is +0.01, with z along the axis of Vzz. These counts move charge from anions to cations, so they compare only between sites with like neighbours, and to about 0.03 electron. A positive imbalance makes Vzz more positive, but uneven p orbitals, which aren't counted, often outweigh it.", "At Hf, Co, Pd and Al, a coarser mesh of k-points may change the gradient by up to a quarter, or by 0.04 × 10²¹ V/m² where it is small.", "The gradients are those of the magnetic state, whose order, uneven filling of the orbitals or slight distortion can give a site a gradient or an asymmetry that the structure's symmetry forbids. Where it makes a site's atoms differ, the largest is given. Vzz runs from +0.85 to +1.03 at Hf and from −0.31 to −0.19 at Al. An NQR line leaves out the hyperfine field of that order, which would split it.", "Where the asymmetry is near 1, Vzz's sign and axis say little."]}, "run_times": {"this_property": ["Our DFT code, r²SCAN single point with electric field gradients, 2 runs (16 atoms, spin-polarised): 67 s (384 k-points) and 2.6 min (768 k-points) on 16 vCPUs (AMD EPYC).", "Our DFT code, r²SCAN single point (16 atoms, 384 k-points, spin-polarised): 73 s on 16 vCPUs (AMD EPYC).", "Together these used 80 vCPU-minutes."]}}